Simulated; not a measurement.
{"formula": "CaAgIrF6", "space_group": "P-31c", "property": "Mössbauer parameters", "of": {"nucleus": "193Ir"}, "method": {"name": "r²SCAN", "program": "dft", "known_error": "These runs use's own PAW data, which differ from the ground state's."}, "notes": ["Spin–orbit coupling is left out, which can move the gradients at and beside Ir. In our tests it moved some heavy elements' by next to nothing, and Bi's in Bi₂Se₃ by over half.", "The remaining notes are on the crystal's structure and ground state.", "r²SCAN puts Cu's and Ag's filled d levels too high, so such a compound's gap is typically 1 to 2 eV too narrow, and can close.", "With spin–orbit coupling a gap in r²SCAN is usually too narrow, so it needn't be nearer the real one than the gap without."], "values": {"sites": {"Ir": {"isomer_shift_mm_per_s": -3.11, "quadrupole_splitting_mm_per_s": -0.66, "Vzz_1e21_V_per_m2": -4.25, "asymmetry": 0, "Vzz_axis": "along c"}}}, "structure": {"cell": {"a": 5.784, "c": 9.377}, "sites": [["Ag", "2b", 0, 0, 0], ["Ca", "2c", "1/3", "2/3", 0.25], ["Ir", "2d", "2/3", "1/3", 0.25], ["F", "12i", 0.0327, 0.3747, 0.636]], "relaxed_in": "r²SCAN", "starting_structure": "a calculated one from the Alexandria database"}, "ground_state": {"method": "r²SCAN", "program": "dft", "energy_above_hull_meV_per_atom": 74, "magnetic_order": "none"}, "notes_on_the_results": {"notes": ["The parameters are for atoms at rest. Velocities are for the γ ray of 73 keV. The splitting has the sign of eQVzz, for the ground level's tabulated quadrupole moment Q of +751 mb (Stone, IAEA, INDC(NDS)-0833, 2021).", "By Löwdin's projections in the DFT code, Ir's d orbitals hold 7.16 electrons, and dxy + dx²−y² − (dxz + dyz)/2 − dz² is −0.17, with z along the axis of Vzz. These counts move charge from anions to cations, so they compare only between sites with like neighbours, and to about 0.03 electron. A positive imbalance makes Vzz more positive, but uneven p orbitals, which aren't counted, often outweigh it.", "The isomer shift is against Ir metal, from the density at the nucleus by a straight line that is fitted to the measured shifts of 7 sites. So few sites make the known error itself unsure, and five of them are complex ions, which we calculated in salts of our own choice."]}, "run_times": {"this_property": ["r²SCAN single point with electric field gradients (18 atoms, 196 k-points): 37 s on 4 vCPUs (Intel Xeon).", "r²SCAN single point (18 atoms, 196 k-points): 16 s on 4 vCPUs (AMD EPYC).", "Together these used 3.5 vCPU-minutes."]}}